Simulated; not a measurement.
{"formula": "Sr2NiSbO6", "space_group": "I4/m", "property": "band gap", "method": {"name": "HSE06, without phonons or spin–orbit coupling, but for the values that name the coupling", "program": "dft", "known_error": "In our tests on 44 magnetic insulators of 3d metals, HSE06 missed the measured gap, mostly an edge of absorption, by 0.7 eV on average, and was usually too wide."}, "notes": ["The least direct gap is taken within one spin.", "HSE06 can hold up moments and open a false gap in a compound that is really a metal, as many with one d electron or a mixed valence are.", "That is with the moments along c, and is only an estimate, since a magnet's band edges may be other states in the two methods.", "Coordinates of k are in the reciprocal axes of the conventional cell.", "The remaining notes are on the crystal's structure and ground state.", "r²SCAN+U can choose the wrong magnetic order, or give one to a crystal that really has none."], "values": {"band_gap_eV": 1.29, "gap_type": "indirect", "valence_top_at": "Γ", "conduction_bottom_at": "zone-boundary point k = (0.5, 0.5, 0.5)", "least_direct_gap_eV": 1.98, "least_direct_gap_at": "zone-boundary point k = (0.5, 0.5, 0)", "band_gap_with_spin_orbit_eV": 1.29, "sizes_of_the_largest_moments_within_atomic_spheres_μB": {"Ni": 1.0}}, "structure": {"cell": {"a": 5.434, "c": 8.236}, "sites": [["Sr", "4d", 0, 0.5, 0.25], ["Ni", "2a", 0, 0, 0], ["Sb", "2b", 0, 0, 0.5], ["O", "4e", 0, 0, 0.2621], ["O", "8h", 0.1995, 0.2904, 0]], "relaxed_in": "r²SCAN+U (U = 2.4 eV on Ni)", "starting_structure": "a calculated one from the Alexandria database"}, "ground_state": {"method": "r²SCAN+U", "program": "dft", "energy_above_hull_meV_per_atom": 37, "band_gap_eV": 0.34, "band_gap_with_spin_orbit_eV": 0.34, "magnetic_order": "ferromagnetic"}, "notes_on_the_results": {"notes": ["Both edges belong to the majority spin.", "Spin–orbit coupling doesn't change the gap in r²SCAN+U on this structure, and so is taken not to change HSE06's.", "The remaining notes are on the crystal's structure and ground state.", "The gap depends on the magnetic order: on the k-points of the final runs in r²SCAN+U, an order with opposed spins at +10.1 meV per Ni has a gap about 0.3 eV wider than the given order's."]}, "run_times": {"this_property": ["HSE06 single point with band energies (10 atoms, 4×4×4 k-mesh, bands at 2 k-points, spin-polarised): 27 s on 16 vCPUs (AMD EPYC)."]}}